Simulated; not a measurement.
{"material": "Cd₀.₅₆₂₅Mg₀.₄₃₇₅S/In₀.₁₂₅Ga₀.₈₇₅As₀.₇₅Sb₀.₂₅ on InP(110)", "family": "junctions between semiconductors of different families", "design": {"substrate": "InP", "face": "110", "first": "Cd0.5625Mg0.4375S", "second": "In0.125Ga0.875As0.75Sb0.25"}, "junction": "Cd₀.₅₆₂₅Mg₀.₄₃₇₅S/In₀.₁₂₅Ga₀.₈₇₅As₀.₇₅Sb₀.₂₅ on InP(110)", "substrate": "InP", "face": "110", "method": "VASP. Each layer is strained to the substrate's lattice and relaxed in r²SCAN+rVV10. Its band edges are HSE06's, plus the shift that spin–orbit coupling gives the valence edge in r²SCAN. A superlattice of the two, relaxed in r²SCAN, lines them up. An alloy's conduction edge is the centre of its lowest unfolded valley. Its valence edge comes from the centre of its cell's three top levels, split again by the standard three-band formula, with its parents' calculated splitting under this strain and the cell's own strength of spin–orbit coupling.", "check_against_measurements": {"summary": "Against 14 measured junctions between families, the barrier for holes missed by 0.38 eV on average and by up to 0.75. Ten have germanium or its tin alloy as one side, six of them from one laboratory, and all ten steps came out too large in size. Only two join a III–V to a II–VI, and both came out about 0.2 eV too small. The other two, with silicon and copper chloride, came out 0.6 eV too small, and silicon-rich layers were left out of these rules after that was seen. Ten were measured on (001), where the offset depends on the interface's make-up, and all were calculated on (110). Barriers for electrons missed by 0.34 on average, their changes were no better than predicting none, and the gaps weren't scored.", "properties": {"barrier for holes": {"bar": "missed, with values 0.38 eV off on average against a bar of 0.34, though its error in a change is 0.17 where predicting no change has 0.49", "least_change_taken_as_resolved": "0.65 eV"}}, "failed": {"barrier for electrons": "an error in a change of 0.34 eV, against a bar of 0.17 and 0.33 for predicting no change"}}, "limits": "The atoms are at rest and the interfaces abrupt. Each layer is taken as coherent and uniform, whether or not it could be grown so. This method's gaps are mostly too small, by up to about 0.3 eV in cubic III–V compounds, 0.5 in cubic II–VI ones and 0.9 in ZnO, so it can close a narrow gap that is really open. Real interfaces between families mix and dope each other, which is left out. Against the centre of the top levels in cells of 256 atoms, in r²SCAN without spin–orbit coupling, an alloy's valence edge was mostly within 0.04 eV, but up to 0.12 too low in alloys of very unlike anions, whose highest, partly localised level lay up to 0.18 above it. The small cell also mixes the valleys, so the conduction edge can lie 0.3 eV above the cell's lowest level, and is then uncertain by about 0.1.", "definition": "A barrier is the step in energy that a carrier meets in passing from the first layer into the second, as the mean of the superlattice's two interfaces. For electrons it is the second layer's conduction edge less the first's, and for holes the first layer's valence edge less the second's.", "barriers_eV": {"HSE06": {"electrons": -0.196, "holes": -2.006}, "HSE06 with spin–orbit coupling": {"electrons": -0.196, "holes": -2.113}}, "alignment_as_calculated": "of type I, with both carriers in the second layer, though its smaller barrier is near enough to zero for the method's error to change the type", "first_layer": {"material": "Cd0.5625Mg0.4375S", "cell": "one special quasirandom structure of 32 atoms", "unstrained_a_by_Vegards_law_A": 5.768, "mean_strain_in_plane_percent": 2.03, "strain_along_growth_axis_percent": -1.97, "mean_tensile_stress_in_plane_GPa": 2.0, "mean_bond_lengths_A": {"Cd–S": 2.555, "Mg–S": 2.467}, "band_gap_eV": {"HSE06": 2.802, "HSE06 with spin–orbit coupling": 2.799}, "HSE06_valleys_above_conduction_edge_eV": {"Γ": [0.0], "X": [1.67, 1.67, 1.63], "L": [1.67, 1.67, 1.89, 1.9], "Δ": [1.81, 1.81, 1.75]}, "splitting_of_top_two_valence_bands_from_its_parents_under_this_strain_eV": 0.154, "small_cells_own_highest_level_above_the_valence_edge_eV": 0.045, "structure_before_relaxing": {"cell_A": [[8.323, 0.0, 0.0], [0.0, 11.77, 0.0], [0.0, 0.0, 8.059]], "symbols": ["Cd", "S", "Cd", "S", "Cd", "S", "Mg", "S", "Cd", "S", "Cd", "S", "Cd", "S", "Cd", "S", "Cd", "S", "Mg", "S", "Mg", "S", "Mg", "S", "Mg", "S", "Cd", "S", "Mg", "S", "Mg", "S"], "positions_A": [[0.0, 0.0, 1.007], [0.0, 1.471, 3.022], [2.081, 2.942, 3.022], [2.081, 4.414, 1.007], [0.0, 0.0, 5.037], [0.0, 1.471, 7.052], [2.081, 2.942, 7.052], [2.081, 4.414, 5.037], [0.0, 5.885, 1.007], [0.0, 7.356, 3.022], [2.081, 8.828, 3.022], [2.081, 10.299, 1.007], [0.0, 5.885, 5.037], [0.0, 7.356, 7.052], [2.081, 8.828, 7.052], [2.081, 10.299, 5.037], [4.161, 0.0, 1.007], [4.161, 1.471, 3.022], [6.242, 2.942, 3.022], [6.242, 4.414, 1.007], [4.161, 0.0, 5.037], [4.161, 1.471, 7.052], [6.242, 2.942, 7.052], [6.242, 4.414, 5.037], [4.161, 5.885, 1.007], [4.161, 7.356, 3.022], [6.242, 8.828, 3.022], [6.242, 10.299, 1.007], [4.161, 5.885, 5.037], [4.161, 7.356, 7.052], [6.242, 8.828, 7.052], [6.242, 10.299, 5.037]]}, "structure_after_relaxing": {"cell_A": [[8.323, 0.0, 0.0], [0.0, 11.77, 0.0], [0.0, 0.0, 7.996]], "symbols": ["Cd", "S", "Cd", "S", "Cd", "S", "Mg", "S", "Cd", "S", "Cd", "S", "Cd", "S", "Cd", "S", "Cd", "S", "Mg", "S", "Mg", "S", "Mg", "S", "Mg", "S", "Cd", "S", "Mg", "S", "Mg", "S"], "positions_A": [[-0.015, 0.006, 0.984], [-0.05, 1.561, 3.004], [2.12, 2.925, 2.995], [2.14, 4.432, 0.931], [-0.027, -0.013, 5.019], [-0.003, 1.619, 6.994], [2.093, 2.936, 6.976], [2.138, 4.446, 5.05], [-0.024, 5.804, 0.985], [-0.006, 7.358, 3.005], [2.107, 8.784, 3.021], [2.09, 10.336, 1.004], [-0.024, 5.806, 5.017], [-0.047, 7.413, 6.996], [2.117, 8.774, 6.989], [2.136, 10.386, 5.007], [4.187, 0.017, 0.979], [4.242, 1.489, 3.057], [6.236, 2.95, 2.999], [6.166, 4.376, 0.99], [4.165, 0.025, 5.025], [4.16, 1.561, 6.942], [6.227, 2.941, 6.98], [6.169, 4.39, 4.995], [4.165, 5.853, 0.975], [4.157, 7.252, 3.001], [6.206, 8.796, 3.017], [6.243, 10.27, 0.939], [4.165, 5.854, 5.024], [4.235, 7.322, 6.997], [6.237, 8.786, 6.982], [6.166, 10.326, 5.065]]}}, "second_layer": {"material": "In0.125Ga0.875As0.75Sb0.25", "cell": "one special quasirandom structure of 32 atoms", "unstrained_a_by_Vegards_law_A": 5.819, "mean_strain_in_plane_percent": 1.13, "strain_along_growth_axis_percent": -0.41, "mean_tensile_stress_in_plane_GPa": 1.6, "mean_bond_lengths_A": {"Ga–As": 2.488, "Ga–Sb": 2.624, "In–As": 2.622, "In–Sb": 2.736}, "band_gap_eV": {"HSE06": 0.6, "HSE06 with spin–orbit coupling": 0.49}, "HSE06_valleys_above_conduction_edge_eV": {"Γ": [0.0], "L": [0.54, 0.54, 0.68, 0.7], "X": [1.18, 1.18, 1.06], "Δ": [1.11, 1.1, 1.07]}, "splitting_of_top_two_valence_bands_from_its_parents_under_this_strain_eV": 0.089, "small_cells_own_highest_level_above_the_valence_edge_eV": 0.026, "structure_before_relaxing": {"cell_A": [[8.323, 0.0, 0.0], [0.0, 11.77, 0.0], [0.0, 0.0, 8.174]], "symbols": ["Ga", "As", "In", "As", "In", "As", "Ga", "As", "Ga", "As", "Ga", "As", "Ga", "As", "Ga", "Sb", "Ga", "As", "Ga", "As", "Ga", "As", "Ga", "Sb", "Ga", "Sb", "Ga", "As", "Ga", "As", "Ga", "Sb"], "positions_A": [[0.0, 0.0, 1.022], [0.0, 1.471, 3.065], [2.081, 2.942, 3.065], [2.081, 4.414, 1.022], [0.0, 0.0, 5.109], [0.0, 1.471, 7.152], [2.081, 2.942, 7.152], [2.081, 4.414, 5.109], [0.0, 5.885, 1.022], [0.0, 7.356, 3.065], [2.081, 8.828, 3.065], [2.081, 10.299, 1.022], [0.0, 5.885, 5.109], [0.0, 7.356, 7.152], [2.081, 8.828, 7.152], [2.081, 10.299, 5.109], [4.161, 0.0, 1.022], [4.161, 1.471, 3.065], [6.242, 2.942, 3.065], [6.242, 4.414, 1.022], [4.161, 0.0, 5.109], [4.161, 1.471, 7.152], [6.242, 2.942, 7.152], [6.242, 4.414, 5.109], [4.161, 5.885, 1.022], [4.161, 7.356, 3.065], [6.242, 8.828, 3.065], [6.242, 10.299, 1.022], [4.161, 5.885, 5.109], [4.161, 7.356, 7.152], [6.242, 8.828, 7.152], [6.242, 10.299, 5.109]]}, "structure_after_relaxing": {"cell_A": [[8.323, 0.0, 0.0], [0.0, 11.77, 0.0], [0.0, 0.0, 8.196]], "symbols": ["Ga", "As", "In", "As", "In", "As", "Ga", "As", "Ga", "As", "Ga", "As", "Ga", "As", "Ga", "Sb", "Ga", "As", "Ga", "As", "Ga", "As", "Ga", "Sb", "Ga", "Sb", "Ga", "As", "Ga", "As", "Ga", "Sb"], "positions_A": [[-0.002, -0.029, 0.984], [-0.077, 1.504, 2.918], [2.102, 2.981, 3.048], [2.081, 4.499, 0.927], [-0.019, 0.174, 5.151], [0.017, 1.589, 7.321], [2.081, 2.976, 7.217], [2.063, 4.478, 5.233], [-0.008, 5.86, 1.004], [0.019, 7.334, 3.026], [2.002, 8.824, 2.945], [2.061, 10.322, 1.001], [0.065, 5.968, 5.144], [0.004, 7.353, 7.22], [2.088, 8.752, 7.287], [2.141, 10.257, 5.131], [4.163, -0.057, 1.007], [4.237, 1.414, 3.024], [6.221, 2.899, 2.944], [6.241, 4.415, 1.003], [4.184, 0.117, 5.138], [4.148, 1.497, 7.219], [6.24, 2.89, 7.285], [6.249, 4.391, 5.129], [4.176, 5.783, 0.935], [4.146, 7.318, 3.028], [6.324, 8.794, 2.961], [6.262, 10.293, 0.991], [4.085, 5.902, 5.243], [4.157, 7.336, 7.246], [6.236, 8.722, 7.277], [6.185, 10.222, 5.147]]}}, "superlattice_before_relaxing": {"cell_A": [[8.323, 0.0, 0.0], [0.0, 11.77, 0.0], [0.0, 0.0, 32.385]], "symbols": ["Cd", "S", "Cd", "S", "Cd", "S", "Mg", "S", "Cd", "S", "Cd", "S", "Cd", "S", "Cd", "S", "Cd", "S", "Mg", "S", "Mg", "S", "Mg", "S", "Mg", "S", "Cd", "S", "Mg", "S", "Mg", "S", "Cd", "S", "Cd", "S", "Cd", "S", "Mg", "S", "Cd", "S", "Cd", "S", "Cd", "S", "Cd", "S", "Cd", "S", "Mg", "S", "Mg", "S", "Mg", "S", "Mg", "S", "Cd", "S", "Mg", "S", "Mg", "S", "Ga", "As", "In", "As", "In", "As", "Ga", "As", "Ga", "As", "Ga", "As", "Ga", "As", "Ga", "Sb", "Ga", "As", "Ga", "As", "Ga", "As", "Ga", "Sb", "Ga", "Sb", "Ga", "As", "Ga", "As", "Ga", "Sb", "Ga", "As", "In", "As", "In", "As", "Ga", "As", "Ga", "As", "Ga", "As", "Ga", "As", "Ga", "Sb", "Ga", "As", "Ga", "As", "Ga", "As", "Ga", "Sb", "Ga", "Sb", "Ga", "As", "Ga", "As", "Ga", "Sb"], "positions_A": [[8.307, 0.006, 0.984], [8.273, 1.561, 3.004], [2.12, 2.925, 2.995], [2.14, 4.432, 0.931], [8.295, 11.757, 5.019], [8.319, 1.619, 6.994], [2.093, 2.936, 6.976], [2.138, 4.446, 5.05], [8.298, 5.804, 0.985], [8.317, 7.358, 3.005], [2.107, 8.784, 3.021], [2.09, 10.336, 1.004], [8.299, 5.806, 5.017], [8.276, 7.413, 6.996], [2.117, 8.774, 6.989], [2.136, 10.386, 5.007], [4.187, 0.017, 0.979], [4.242, 1.489, 3.057], [6.236, 2.95, 2.999], [6.166, 4.376, 0.99], [4.165, 0.025, 5.025], [4.16, 1.561, 6.942], [6.227, 2.941, 6.98], [6.169, 4.39, 4.995], [4.165, 5.853, 0.975], [4.157, 7.252, 3.001], [6.206, 8.796, 3.017], [6.243, 10.27, 0.939], [4.165, 5.854, 5.024], [4.235, 7.322, 6.997], [6.237, 8.786, 6.982], [6.166, 10.326, 5.065], [8.307, 0.006, 8.98], [8.273, 1.561, 11.0], [2.12, 2.925, 10.992], [2.14, 4.432, 8.927], [8.295, 11.757, 13.015], [8.319, 1.619, 14.99], [2.093, 2.936, 14.972], [2.138, 4.446, 13.047], [8.298, 5.804, 8.982], [8.317, 7.358, 11.001], [2.107, 8.784, 11.017], [2.09, 10.336, 9.001], [8.299, 5.806, 13.014], [8.276, 7.413, 14.992], [2.117, 8.774, 14.986], [2.136, 10.386, 13.003], [4.187, 0.017, 8.976], [4.242, 1.489, 11.053], [6.236, 2.95, 10.995], [6.166, 4.376, 8.987], [4.165, 0.025, 13.022], [4.16, 1.561, 14.938], [6.227, 2.941, 14.976], [6.169, 4.39, 12.991], [4.165, 5.853, 8.971], [4.157, 7.252, 10.998], [6.206, 8.796, 11.014], [6.243, 10.27, 8.935], [4.165, 5.854, 13.02], [4.235, 7.322, 14.993], [6.237, 8.786, 14.978], [6.166, 10.326, 13.061], [8.321, 11.741, 16.977], [8.245, 1.504, 18.91], [2.102, 2.981, 19.041], [2.081, 4.499, 16.92], [8.304, 0.174, 21.143], [0.017, 1.589, 23.314], [2.081, 2.976, 23.21], [2.063, 4.478, 21.226], [8.314, 5.86, 16.997], [0.019, 7.334, 19.018], [2.002, 8.824, 18.938], [2.061, 10.322, 16.994], [0.065, 5.968, 21.136], [0.004, 7.353, 23.213], [2.088, 8.752, 23.28], [2.141, 10.257, 21.124], [4.163, 11.713, 17.0], [4.237, 1.414, 19.017], [6.221, 2.899, 18.937], [6.241, 4.415, 16.996], [4.184, 0.117, 21.131], [4.148, 1.497, 23.212], [6.24, 2.89, 23.278], [6.249, 4.391, 21.121], [4.176, 5.783, 16.927], [4.146, 7.318, 19.021], [6.324, 8.794, 18.954], [6.262, 10.293, 16.984], [4.085, 5.902, 21.236], [4.157, 7.336, 23.239], [6.236, 8.722, 23.27], [6.185, 10.222, 21.139], [8.321, 11.741, 25.173], [8.245, 1.504, 27.106], [2.102, 2.981, 27.237], [2.081, 4.499, 25.116], [8.304, 0.174, 29.339], [0.017, 1.589, 31.51], [2.081, 2.976, 31.406], [2.063, 4.478, 29.422], [8.314, 5.86, 25.193], [0.019, 7.334, 27.214], [2.002, 8.824, 27.134], [2.061, 10.322, 25.19], [0.065, 5.968, 29.332], [0.004, 7.353, 31.409], [2.088, 8.752, 31.476], [2.141, 10.257, 29.32], [4.163, 11.713, 25.196], [4.237, 1.414, 27.213], [6.221, 2.899, 27.132], [6.241, 4.415, 25.192], [4.184, 0.117, 29.327], [4.148, 1.497, 31.408], [6.24, 2.89, 31.474], [6.249, 4.391, 29.317], [4.176, 5.783, 25.123], [4.146, 7.318, 27.217], [6.324, 8.794, 27.15], [6.262, 10.293, 25.18], [4.085, 5.902, 29.432], [4.157, 7.336, 31.435], [6.236, 8.722, 31.466], [6.185, 10.222, 29.335]]}, "superlattice_after_relaxing": {"cell_A": [[8.323, 0.0, 0.0], [0.0, 11.77, 0.0], [0.0, 0.0, 32.385]], "symbols": ["Cd", "S", "Cd", "S", "Cd", "S", "Mg", "S", "Cd", "S", "Cd", "S", "Cd", "S", "Cd", "S", "Cd", "S", "Mg", "S", "Mg", "S", "Mg", "S", "Mg", "S", "Cd", "S", "Mg", "S", "Mg", "S", "Cd", "S", "Cd", "S", "Cd", "S", "Mg", "S", "Cd", "S", "Cd", "S", "Cd", "S", "Cd", "S", "Cd", "S", "Mg", "S", "Mg", "S", "Mg", "S", "Mg", "S", "Cd", "S", "Mg", "S", "Mg", "S", "Ga", "As", "In", "As", "In", "As", "Ga", "As", "Ga", "As", "Ga", "As", "Ga", "As", "Ga", "Sb", "Ga", "As", "Ga", "As", "Ga", "As", "Ga", "Sb", "Ga", "Sb", "Ga", "As", "Ga", "As", "Ga", "Sb", "Ga", "As", "In", "As", "In", "As", "Ga", "As", "Ga", "As", "Ga", "As", "Ga", "As", "Ga", "Sb", "Ga", "As", "Ga", "As", "Ga", "As", "Ga", "Sb", "Ga", "Sb", "Ga", "As", "Ga", "As", "Ga", "Sb"], "positions_A": [[8.33, -0.101, 0.925], [8.261, 1.355, 3.052], [2.109, 2.7, 3.021], [2.146, 4.307, 0.993], [8.3, 11.573, 5.07], [8.318, 1.442, 7.036], [2.1, 2.739, 6.999], [2.145, 4.243, 5.067], [8.31, 5.769, 0.886], [8.317, 7.173, 3.039], [2.105, 8.594, 3.023], [2.092, 10.133, 0.968], [8.302, 5.61, 5.047], [8.261, 7.227, 7.025], [2.114, 8.582, 6.984], [2.144, 10.202, 5.004], [4.158, -0.06, 0.857], [4.238, 1.278, 3.064], [6.226, 2.731, 3.029], [6.182, 4.255, 1.063], [4.176, -0.171, 5.036], [4.159, 1.358, 6.965], [6.214, 2.743, 7.004], [6.172, 4.181, 5.013], [4.175, 5.707, 1.092], [4.166, 7.082, 3.106], [6.217, 8.617, 3.038], [6.235, 10.127, 0.955], [4.178, 5.64, 5.08], [4.234, 7.123, 7.036], [6.218, 8.602, 6.999], [6.169, 10.14, 5.089], [8.303, -0.178, 9.012], [8.257, 1.381, 11.033], [2.11, 2.738, 10.981], [2.143, 4.247, 8.93], [8.304, 11.556, 13.029], [8.311, 1.396, 15.048], [2.086, 2.751, 14.994], [2.143, 4.233, 13.046], [8.299, 5.626, 9.021], [8.318, 7.147, 11.074], [2.108, 8.582, 11.01], [2.083, 10.143, 9.001], [8.307, 5.615, 13.118], [8.264, 7.284, 15.094], [2.101, 8.754, 15.091], [2.146, 10.211, 12.968], [4.18, -0.169, 9.019], [4.236, 1.3, 11.112], [6.219, 2.762, 10.992], [6.167, 4.182, 8.996], [4.172, -0.173, 13.077], [4.163, 1.335, 15.079], [6.226, 2.767, 14.974], [6.17, 4.191, 12.979], [4.175, 5.649, 9.001], [4.157, 7.046, 11.014], [6.206, 8.589, 11.002], [6.237, 10.082, 8.945], [4.167, 5.644, 13.025], [4.215, 7.219, 14.942], [6.221, 8.691, 14.991], [6.167, 10.146, 13.028], [8.282, 11.869, 17.047], [8.248, 1.734, 18.877], [2.108, 3.221, 19.0], [2.056, 4.617, 16.811], [8.307, 0.36, 21.092], [0.018, 1.773, 23.274], [2.081, 3.17, 23.194], [2.065, 4.676, 21.211], [8.306, 5.954, 17.065], [0.016, 7.524, 19.004], [2.001, 9.012, 18.933], [2.055, 10.526, 17.022], [0.065, 6.16, 21.116], [0.008, 7.55, 23.185], [2.092, 8.947, 23.278], [2.146, 10.442, 21.12], [4.193, 11.815, 17.117], [4.237, 1.637, 19.012], [6.22, 3.126, 18.898], [6.254, 4.529, 16.897], [4.184, 0.31, 21.105], [4.149, 1.693, 23.178], [6.243, 3.082, 23.262], [6.25, 4.586, 21.106], [4.171, 5.869, 16.908], [4.146, 7.501, 18.947], [6.322, 8.988, 18.93], [6.26, 10.435, 16.95], [4.086, 6.097, 21.186], [4.16, 7.529, 23.205], [6.238, 8.918, 23.259], [6.182, 10.409, 21.122], [8.324, 11.933, 25.145], [8.249, 1.686, 27.087], [2.104, 3.166, 27.24], [2.083, 4.687, 25.111], [8.303, 0.372, 29.332], [0.025, 1.786, 31.496], [2.093, 3.122, 31.344], [2.065, 4.688, 29.418], [8.318, 6.052, 25.154], [0.022, 7.534, 27.163], [2.007, 9.022, 27.137], [2.067, 10.518, 25.187], [0.068, 6.173, 29.262], [0.014, 7.504, 31.32], [2.127, 8.82, 31.404], [2.144, 10.452, 29.335], [4.167, 11.911, 25.152], [4.242, 1.608, 27.156], [6.229, 3.088, 27.129], [6.244, 4.607, 25.183], [4.185, 0.308, 29.246], [4.142, 1.691, 31.284], [6.232, 3.029, 31.422], [6.256, 4.6, 29.314], [4.176, 5.981, 25.1], [4.15, 7.513, 27.206], [6.328, 8.996, 27.154], [6.262, 10.487, 25.173], [4.09, 6.102, 29.431], [4.151, 7.402, 31.501], [6.2, 8.781, 31.405], [6.183, 10.413, 29.359]]}, "run_times": ["r²SCAN+rVV10 relaxation of a strained layer in VASP, 2 runs (32 atoms): 2,385 to 4,808 s each on 16 vCPUs (AMD EPYC, Intel Xeon).", "r²SCAN and HSE06 levels of a strained layer in VASP, 2 runs (32 atoms): 1,995 to 3,050 s each on 16 vCPUs (AMD EPYC).", "r²SCAN levels of a strained layer, without and with spin–orbit coupling, in VASP, 2 runs (32 atoms): 796 to 951 s each on 16 vCPUs (AMD EPYC).", "r²SCAN relaxation of the superlattice in VASP (128 atoms): 5,566 s on 60 vCPUs (AMD EPYC)."]}